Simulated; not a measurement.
{"formula": "K3Pu3GeS8", "space_group": "R-3m", "property": "effective masses", "method": {"name": "r²SCAN+rVV10 without spin–orbit coupling or phonons, as the bare bands' conductivity masses, averaged over each edge's carriers at 300 K", "program": "The DFT code and BoltzTraP2 26.3.1"}, "notes": ["A carrier's mass is the harmonic mean over directions.", "The distance to the next band is the least at one k-point, among the states within 0.1 eV of the edge.", "A density-of-states mass is that of one band with both spins which would hold as many carriers.", "The moments are held in their order, which a real crystal may have lost at 300 K. Another order, even of nearly the same energy, can halve or double a heavy mass.", "Values are capped at 50 mₑ. A heavier mass is only rough, and the interpolation's noise can make it far too light.", "In reality an actinide's 5f bands are much changed by spin–orbit coupling and by correlation, which are left out, so the figures for any edge that is made of them are only a rough guide.", "Coordinates of k are in the reciprocal axes of the conventional cell.", "The remaining notes are on the crystal's structure and ground state.", "A partly filled 5f shell has several states in r²SCAN, and a calculation can end in one that is up to 0.1 eV per atom above the lowest, with another gap and another ranking of the magnetic orders.", "r²SCAN puts the filled 5f levels of plutonium too high and the empty ones too low, so the real gap may be much wider than r²SCAN's.", "With spin–orbit coupling a gap in r²SCAN+rVV10 is usually too narrow, so it needn't be nearer the real one than the gap without.", "r²SCAN+rVV10 can choose the wrong magnetic order, or give one to a crystal that really has none."], "caution": "Some of these results are doubtful; see the notes after them.", "values": {"electron_mass_mₑ": 15, "electron_masses_by_direction_mₑ": {"in the ab plane": 10, "along c": "over 50"}, "electron_density_of_states_mass_mₑ": 19, "effective_density_of_conduction_states_at_300_K_per_cm3": 2.2e+21, "conduction_bottom_at": "zone-boundary point k = (0, 0, 1.5)", "distance_to_the_next_conduction_band_of_its_spin_eV": 0.0, "distance_to_the_conduction_bottom_of_the_other_spin_eV": 1.75, "hole_mass_mₑ": 3.9, "hole_masses_by_direction_mₑ": {"in the ab plane": 2.6, "along c": "over 50"}, "hole_density_of_states_mass_mₑ": 11, "effective_density_of_valence_states_at_300_K_per_cm3": 8.6e+20, "valence_top_at": "zone-boundary point k = (0, 0.5, 1)", "distance_to_the_next_valence_band_of_its_spin_eV": 0.03, "distance_to_the_valence_top_of_the_other_spin_eV": 0.04}, "structure": {"cell": {"a": 8.034, "c": 21.825}, "sites": [["K", "9d", 0.5, 0, 0.5], ["Pu", "9e", 0.5, 0, 0], ["Ge", "3a", 0, 0, 0], ["S", "6c", 0, 0, 0.264], ["S", "18h", 0.1713, 0.8287, 0.6033]], "relaxed_in": "r²SCAN+rVV10", "starting_structure": "a calculated one from the Alexandria database"}, "ground_state": {"method": "r²SCAN+rVV10", "program": "dft", "energy_above_hull_meV_per_atom": 90, "magnetic_order": "ferromagnetic", "kind_of_order_is_decided_in_this_method": false}, "notes_on_the_results": {"notes": ["Spin–orbit coupling, which is left out, takes much of r²SCAN+rVV10's gap, so the real masses may be far from these, and even several times lighter.", "Electrons, whose edge lies at the zone-boundary point k = (0, 0, 1.5): 10.3 mₑ in the ab plane and 160 along c, with a harmonic mean of 15.0. Their density-of-states mass, that of one band with both spins which would hold as many carriers as all their valleys do, is 19.5 mₑ. Two bands of one spin meet at the edge, to within 5 meV. The other spin's edge lies about 1.75 eV higher.", "Holes, whose edge lies at the zone-boundary point k = (0, 0.5, 1): 2.61 mₑ in the ab plane and 98 along c, with a harmonic mean of 3.87. Their density-of-states mass, that of one band with both spins which would hold as many carriers as all their valleys do, is 10.6 mₑ. At the edge's own wavevector, the next band of its spin lies 0.12 eV lower. Among the states within 0.1 eV of the edge, that vertical distance falls to about 0.03 eV. The other spin's edge lies about 0.04 eV lower.", "HSE06 leaves no gap, so the real crystal may be a semimetal without these band edges.", "The remaining notes are on the crystal's structure and ground state.", "The ground state's moments on plutonium are the spins alone, without the orbital moments that spin–orbit coupling brings. The real moments on plutonium, and their order, may be quite different, or they may vanish.", "The magnetic order is undecided, since the lowest states are too close to rank with confidence."], "on_the_method": {"known_error": "We have no test on magnets or on bands as narrow as its electrons' and holes', whose masses depend strongly on the functional, and whose real carriers often hop as small polarons."}}, "run_times": {"this_property": ["r²SCAN+rVV10 single point with band energies, 7 runs (15 atoms, 100 k-points, spin-polarised): from 44 s (bands at 2 k-points) to 2.6 min (bands at 320 k-points) on 16 vCPUs (Intel Xeon), summing to 11 min.", "BoltzTraP2, band interpolation and Boltzmann transport (15 atoms, 8 bands, 613 irreducible k-points): 13 s on 4 vCPUs (AMD EPYC).", "Together these used 2.9 vCPU-hours."]}}